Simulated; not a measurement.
{"series": "on several surfaces: first Ti(NMe₂)₄ binds at X–H and loses NMe₂ as HNMe₂; and in this step H₂O replaces the grafted group's NMe₂ with OH, releasing HNMe₂", "what_changes": "the surface", "about": "These values are gathered from the members' own records, and the series may have further members that aren't given here. A pair of members is compared in the methods that have both. The methods disagree on it if two put it in opposite orders, each by more than any stated margin, and it's otherwise too close to tell if one is within that margin. Signs are counted likewise. A percentage is null where the mean size is within the margin. Agreement between methods doesn't show that they're right.", "quantities": [{"quantity": "the barrier from the lowest earlier minimum on the surface to the saddle, in eV", "methods_and_checks": ["Plane-wave PAW DFT on slabs in VASP 6.6.1, with no zero-point terms. A learned potential proposed the structures, r²SCAN+rVV10 converged them, and any other method is a single point on those. This sort of step missed our check against measurements. Against 4 measured apparent activation energies, of silanes with silica's OH and of water with Al–CH₃, with zero-point terms added, r²SCAN+rVV10 was off by 0.27 eV on average (31% of their mean size), and too low in 2. On the same structures the error was 0.26 eV (30%) in HSE06-D3(BJ), 0.28 eV (33%) in rev-vdW-DF2, 0.48 eV (56%) in RPBE. Of 5 differences over 0.3 eV between those cases, r²SCAN+rVV10 had the right sign in 3, and was off by 0.45 eV (55%) on average. One reference was measured in supercritical CO₂, and one is our slope through two measured rates. No barrier of a metal precursor, or on a nitride, was checked. As a rough test of energies, one molecule's ligand exchanges in r²SCAN+rVV10 released this share of a whole cycle's measured heat, which includes the film's condensation: 72% for Al₂O₃. These checks, and any counts of repeated searches, are from calculations in our DFT code, another code. On our DFT code's structures for 81 cases, VASP's barriers and energies differed from that code's by a mean 0.016 eV in r²SCAN+rVV10 (1.4% of their mean size), by 0.009 eV or less in HSE06-D3(BJ) and RPBE (under 1%), and by 0.031 eV in rev-vdW-DF2 (3%). In the 38 quickest of 64 cases that were repeated whole, r²SCAN+rVV10's values differed by a median 0.013 eV (1%). But three of those searches ended with another path or site, and had values up to fourfold, or 1.5 eV, apart. RPBE has no dispersion term, so can put a state that dispersion binds, as it does a large adsorbed molecule, far too high. The methods' agreement is therefore also counted without it."], "members": [{"member": "hydroxylated monoclinic ZrO₂(-111), with 4.5 bridging OH per nm²", "note": "Its own record lists a doubt. It counts from the gas bound at another site.", "r²SCAN+rVV10": 1.41, "HSE06-D3(BJ)": 1.48, "rev-vdW-DF2": 1.36, "RPBE": 1.34}, {"member": "hydroxylated monoclinic ZrO₂(001), with 7.5 bridging OH per nm²", "note": "Its own record lists a doubt. It counts from the gas bound at another site.", "r²SCAN+rVV10": 1.74, "HSE06-D3(BJ)": 1.85, "rev-vdW-DF2": 1.65, "RPBE": 1.6}], "agreement": {"margin": 0.03, "all methods but RPBE": {"on_each_member's_sign": {"agree": 2, "disagree": 0}, "on_each_pair's_order": {"agree": 1, "disagree": 0}}, "all methods": {"on_each_member's_sign": {"agree": 2, "disagree": 0}, "on_each_pair's_order": {"agree": 1, "disagree": 0}}, "HSE06-D3(BJ) against r²SCAN+rVV10": {"on_each_member's_sign": {"agree": 2, "disagree": 0}, "on_each_pair's_order": {"agree": 1, "disagree": 0}, "mean_difference": 0.09, "mean_absolute_difference_as_percent_of_the_mean_size": 5.7, "mean_absolute_difference_in_changes_between_members_as_percent_of_their_mean_size": 12.1}, "rev-vdW-DF2 against r²SCAN+rVV10": {"on_each_member's_sign": {"agree": 2, "disagree": 0}, "on_each_pair's_order": {"agree": 1, "disagree": 0}, "mean_difference": -0.07, "mean_absolute_difference_as_percent_of_the_mean_size": 4.4, "mean_absolute_difference_in_changes_between_members_as_percent_of_their_mean_size": 12.1}, "RPBE against r²SCAN+rVV10": {"on_each_member's_sign": {"agree": 2, "disagree": 0}, "on_each_pair's_order": {"agree": 1, "disagree": 0}, "mean_difference": -0.105, "mean_absolute_difference_as_percent_of_the_mean_size": 6.7, "mean_absolute_difference_in_changes_between_members_as_percent_of_their_mean_size": 21.2}}}, {"quantity": "the largest rise on the whole way from the reactants to the products, any desorption included, in eV", "methods_and_checks": ["Plane-wave PAW DFT on slabs in VASP 6.6.1, with no zero-point terms. A learned potential proposed the structures, r²SCAN+rVV10 converged them, and any other method is a single point on those. This sort of step missed our check against measurements. Against 4 measured apparent activation energies, of silanes with silica's OH and of water with Al–CH₃, with zero-point terms added, r²SCAN+rVV10 was off by 0.27 eV on average (31% of their mean size), and too low in 2. On the same structures the error was 0.26 eV (30%) in HSE06-D3(BJ), 0.28 eV (33%) in rev-vdW-DF2, 0.48 eV (56%) in RPBE. Of 5 differences over 0.3 eV between those cases, r²SCAN+rVV10 had the right sign in 3, and was off by 0.45 eV (55%) on average. One reference was measured in supercritical CO₂, and one is our slope through two measured rates. No barrier of a metal precursor, or on a nitride, was checked. As a rough test of energies, one molecule's ligand exchanges in r²SCAN+rVV10 released this share of a whole cycle's measured heat, which includes the film's condensation: 72% for Al₂O₃. These checks, and any counts of repeated searches, are from calculations in our DFT code, another code. On our DFT code's structures for 81 cases, VASP's barriers and energies differed from that code's by a mean 0.016 eV in r²SCAN+rVV10 (1.4% of their mean size), by 0.009 eV or less in HSE06-D3(BJ) and RPBE (under 1%), and by 0.031 eV in rev-vdW-DF2 (3%). In the 38 quickest of 64 cases that were repeated whole, r²SCAN+rVV10's values differed by a median 0.013 eV (1%). But three of those searches ended with another path or site, and had values up to fourfold, or 1.5 eV, apart. RPBE has no dispersion term, so can put a state that dispersion binds, as it does a large adsorbed molecule, far too high. The methods' agreement is therefore also counted without it."], "members": [{"member": "hydroxylated monoclinic ZrO₂(-111), with 4.5 bridging OH per nm²", "note": "Its own record lists a doubt. It counts from the gas bound at another site.", "r²SCAN+rVV10": 1.41, "HSE06-D3(BJ)": 1.48, "rev-vdW-DF2": 1.36, "RPBE": 1.34}, {"member": "hydroxylated monoclinic ZrO₂(001), with 7.5 bridging OH per nm²", "note": "Its own record lists a doubt. It counts from the gas bound at another site.", "r²SCAN+rVV10": 1.74, "HSE06-D3(BJ)": 1.85, "rev-vdW-DF2": 1.65, "RPBE": 1.6}], "agreement": {"margin": 0.03, "all methods but RPBE": {"on_each_member's_sign": {"agree": 2, "disagree": 0}, "on_each_pair's_order": {"agree": 1, "disagree": 0}}, "all methods": {"on_each_member's_sign": {"agree": 2, "disagree": 0}, "on_each_pair's_order": {"agree": 1, "disagree": 0}}, "HSE06-D3(BJ) against r²SCAN+rVV10": {"on_each_member's_sign": {"agree": 2, "disagree": 0}, "on_each_pair's_order": {"agree": 1, "disagree": 0}, "mean_difference": 0.09, "mean_absolute_difference_as_percent_of_the_mean_size": 5.7, "mean_absolute_difference_in_changes_between_members_as_percent_of_their_mean_size": 12.1}, "rev-vdW-DF2 against r²SCAN+rVV10": {"on_each_member's_sign": {"agree": 2, "disagree": 0}, "on_each_pair's_order": {"agree": 1, "disagree": 0}, "mean_difference": -0.07, "mean_absolute_difference_as_percent_of_the_mean_size": 4.4, "mean_absolute_difference_in_changes_between_members_as_percent_of_their_mean_size": 12.1}, "RPBE against r²SCAN+rVV10": {"on_each_member's_sign": {"agree": 2, "disagree": 0}, "on_each_pair's_order": {"agree": 1, "disagree": 0}, "mean_difference": -0.105, "mean_absolute_difference_as_percent_of_the_mean_size": 6.7, "mean_absolute_difference_in_changes_between_members_as_percent_of_their_mean_size": 21.2}}}, {"quantity": "the saddle's energy from the gas, in eV", "methods_and_checks": ["Plane-wave PAW DFT on slabs in VASP 6.6.1, with no zero-point terms. A learned potential proposed the structures, r²SCAN+rVV10 converged them, and any other method is a single point on those. This sort of step missed our check against measurements. Against 4 measured apparent activation energies, of silanes with silica's OH and of water with Al–CH₃, with zero-point terms added, r²SCAN+rVV10 was off by 0.27 eV on average (31% of their mean size), and too low in 2. On the same structures the error was 0.26 eV (30%) in HSE06-D3(BJ), 0.28 eV (33%) in rev-vdW-DF2, 0.48 eV (56%) in RPBE. Of 5 differences over 0.3 eV between those cases, r²SCAN+rVV10 had the right sign in 3, and was off by 0.45 eV (55%) on average. One reference was measured in supercritical CO₂, and one is our slope through two measured rates. No barrier of a metal precursor, or on a nitride, was checked. As a rough test of energies, one molecule's ligand exchanges in r²SCAN+rVV10 released this share of a whole cycle's measured heat, which includes the film's condensation: 72% for Al₂O₃. These checks, and any counts of repeated searches, are from calculations in our DFT code, another code. On our DFT code's structures for 81 cases, VASP's barriers and energies differed from that code's by a mean 0.016 eV in r²SCAN+rVV10 (1.4% of their mean size), by 0.009 eV or less in HSE06-D3(BJ) and RPBE (under 1%), and by 0.031 eV in rev-vdW-DF2 (3%). In the 38 quickest of 64 cases that were repeated whole, r²SCAN+rVV10's values differed by a median 0.013 eV (1%). But three of those searches ended with another path or site, and had values up to fourfold, or 1.5 eV, apart. RPBE has no dispersion term, so can put a state that dispersion binds, as it does a large adsorbed molecule, far too high. The methods' agreement is therefore also counted without it."], "members": [{"member": "hydroxylated monoclinic ZrO₂(-111), with 4.5 bridging OH per nm²", "note": "Its own record lists a doubt.", "r²SCAN+rVV10": 0.21, "HSE06-D3(BJ)": 0.36, "rev-vdW-DF2": 0.29, "RPBE": 0.85}, {"member": "hydroxylated monoclinic ZrO₂(001), with 7.5 bridging OH per nm²", "note": "Its own record lists a doubt.", "r²SCAN+rVV10": 0.83, "HSE06-D3(BJ)": 1.06, "rev-vdW-DF2": 0.86, "RPBE": 1.4}], "agreement": {"margin": 0.03, "all methods but RPBE": {"on_each_member's_sign": {"agree": 2, "disagree": 0}, "on_each_pair's_order": {"agree": 1, "disagree": 0}}, "all methods": {"on_each_member's_sign": {"agree": 2, "disagree": 0}, "on_each_pair's_order": {"agree": 1, "disagree": 0}}, "HSE06-D3(BJ) against r²SCAN+rVV10": {"on_each_member's_sign": {"agree": 2, "disagree": 0}, "on_each_pair's_order": {"agree": 1, "disagree": 0}, "mean_difference": 0.19, "mean_absolute_difference_as_percent_of_the_mean_size": 36.5, "mean_absolute_difference_in_changes_between_members_as_percent_of_their_mean_size": 12.9}, "rev-vdW-DF2 against r²SCAN+rVV10": {"on_each_member's_sign": {"agree": 2, "disagree": 0}, "on_each_pair's_order": {"agree": 1, "disagree": 0}, "mean_difference": 0.055, "mean_absolute_difference_as_percent_of_the_mean_size": 10.6, "mean_absolute_difference_in_changes_between_members_as_percent_of_their_mean_size": 8.1}, "RPBE against r²SCAN+rVV10": {"on_each_member's_sign": {"agree": 2, "disagree": 0}, "on_each_pair's_order": {"agree": 1, "disagree": 0}, "mean_difference": 0.605, "mean_absolute_difference_as_percent_of_the_mean_size": 116.3, "mean_absolute_difference_in_changes_between_members_as_percent_of_their_mean_size": 11.3}}}, {"quantity": "the adsorption energy, in eV", "methods_and_checks": ["Plane-wave PAW DFT on slabs in VASP 6.6.1, with no zero-point terms. A learned potential proposed the structures, r²SCAN+rVV10 converged them, and any other method is a single point on those. This sort of step missed our check against measurements. Against 4 measured apparent activation energies, of silanes with silica's OH and of water with Al–CH₃, with zero-point terms added, r²SCAN+rVV10 was off by 0.27 eV on average (31% of their mean size), and too low in 2. On the same structures the error was 0.26 eV (30%) in HSE06-D3(BJ), 0.28 eV (33%) in rev-vdW-DF2, 0.48 eV (56%) in RPBE. Of 5 differences over 0.3 eV between those cases, r²SCAN+rVV10 had the right sign in 3, and was off by 0.45 eV (55%) on average. One reference was measured in supercritical CO₂, and one is our slope through two measured rates. No barrier of a metal precursor, or on a nitride, was checked. As a rough test of energies, one molecule's ligand exchanges in r²SCAN+rVV10 released this share of a whole cycle's measured heat, which includes the film's condensation: 72% for Al₂O₃. These checks, and any counts of repeated searches, are from calculations in our DFT code, another code. On our DFT code's structures for 81 cases, VASP's barriers and energies differed from that code's by a mean 0.016 eV in r²SCAN+rVV10 (1.4% of their mean size), by 0.009 eV or less in HSE06-D3(BJ) and RPBE (under 1%), and by 0.031 eV in rev-vdW-DF2 (3%). In the 38 quickest of 64 cases that were repeated whole, r²SCAN+rVV10's values differed by a median 0.013 eV (1%). But three of those searches ended with another path or site, and had values up to fourfold, or 1.5 eV, apart. RPBE has no dispersion term, so can put a state that dispersion binds, as it does a large adsorbed molecule, far too high. The methods' agreement is therefore also counted without it."], "members": [{"member": "hydroxylated monoclinic ZrO₂(-111), with 4.5 bridging OH per nm²", "note": "Its own record lists a doubt.", "r²SCAN+rVV10": -1.2, "HSE06-D3(BJ)": -1.12, "rev-vdW-DF2": -1.07, "RPBE": -0.48}, {"member": "hydroxylated monoclinic ZrO₂(001), with 7.5 bridging OH per nm²", "note": "Its own record lists a doubt.", "r²SCAN+rVV10": -0.91, "HSE06-D3(BJ)": -0.79, "rev-vdW-DF2": -0.79, "RPBE": -0.2}], "agreement": {"margin": 0.03, "all methods but RPBE": {"on_each_member's_sign": {"agree": 2, "disagree": 0}, "on_each_pair's_order": {"agree": 1, "disagree": 0}}, "all methods": {"on_each_member's_sign": {"agree": 2, "disagree": 0}, "on_each_pair's_order": {"agree": 1, "disagree": 0}}, "HSE06-D3(BJ) against r²SCAN+rVV10": {"on_each_member's_sign": {"agree": 2, "disagree": 0}, "on_each_pair's_order": {"agree": 1, "disagree": 0}, "mean_difference": 0.1, "mean_absolute_difference_as_percent_of_the_mean_size": 9.5, "mean_absolute_difference_in_changes_between_members_as_percent_of_their_mean_size": 13.8}, "rev-vdW-DF2 against r²SCAN+rVV10": {"on_each_member's_sign": {"agree": 2, "disagree": 0}, "on_each_pair's_order": {"agree": 1, "disagree": 0}, "mean_difference": 0.125, "mean_absolute_difference_as_percent_of_the_mean_size": 11.8, "mean_absolute_difference_in_changes_between_members_as_percent_of_their_mean_size": 3.4}, "RPBE against r²SCAN+rVV10": {"on_each_member's_sign": {"agree": 2, "disagree": 0}, "on_each_pair's_order": {"agree": 1, "disagree": 0}, "mean_difference": 0.715, "mean_absolute_difference_as_percent_of_the_mean_size": 67.8, "mean_absolute_difference_in_changes_between_members_as_percent_of_their_mean_size": 3.4}}}, {"quantity": "the reaction energy, in eV", "methods_and_checks": ["Plane-wave PAW DFT on slabs in VASP 6.6.1, with no zero-point terms. A learned potential proposed the structures, r²SCAN+rVV10 converged them, and any other method is a single point on those. This sort of step missed our check against measurements. Against 4 measured apparent activation energies, of silanes with silica's OH and of water with Al–CH₃, with zero-point terms added, r²SCAN+rVV10 was off by 0.27 eV on average (31% of their mean size), and too low in 2. On the same structures the error was 0.26 eV (30%) in HSE06-D3(BJ), 0.28 eV (33%) in rev-vdW-DF2, 0.48 eV (56%) in RPBE. Of 5 differences over 0.3 eV between those cases, r²SCAN+rVV10 had the right sign in 3, and was off by 0.45 eV (55%) on average. One reference was measured in supercritical CO₂, and one is our slope through two measured rates. No barrier of a metal precursor, or on a nitride, was checked. As a rough test of energies, one molecule's ligand exchanges in r²SCAN+rVV10 released this share of a whole cycle's measured heat, which includes the film's condensation: 72% for Al₂O₃. These checks, and any counts of repeated searches, are from calculations in our DFT code, another code. On our DFT code's structures for 81 cases, VASP's barriers and energies differed from that code's by a mean 0.016 eV in r²SCAN+rVV10 (1.4% of their mean size), by 0.009 eV or less in HSE06-D3(BJ) and RPBE (under 1%), and by 0.031 eV in rev-vdW-DF2 (3%). In the 38 quickest of 64 cases that were repeated whole, r²SCAN+rVV10's values differed by a median 0.013 eV (1%). But three of those searches ended with another path or site, and had values up to fourfold, or 1.5 eV, apart. RPBE has no dispersion term, so can put a state that dispersion binds, as it does a large adsorbed molecule, far too high. The methods' agreement is therefore also counted without it."], "members": [{"member": "hydroxylated monoclinic ZrO₂(-111), with 4.5 bridging OH per nm²", "note": "Its own record lists a doubt.", "r²SCAN+rVV10": -0.86, "HSE06-D3(BJ)": -0.79, "rev-vdW-DF2": -0.82, "RPBE": -1.47}, {"member": "hydroxylated monoclinic ZrO₂(001), with 7.5 bridging OH per nm²", "note": "Its own record lists a doubt.", "r²SCAN+rVV10": -0.86, "HSE06-D3(BJ)": -0.78, "rev-vdW-DF2": -0.85, "RPBE": -1.76}], "agreement": {"margin": 0.03, "all methods but RPBE": {"on_each_member's_sign": {"agree": 2, "disagree": 0}, "on_each_pair's_order": {"agree": 0, "disagree": 0, "too_close_to_tell": 1}}, "all methods": {"on_each_member's_sign": {"agree": 2, "disagree": 0}, "on_each_pair's_order": {"agree": 0, "disagree": 0, "too_close_to_tell": 1}}, "HSE06-D3(BJ) against r²SCAN+rVV10": {"on_each_member's_sign": {"agree": 2, "disagree": 0}, "on_each_pair's_order": {"agree": 0, "disagree": 0, "too_close_to_tell": 1}, "mean_difference": 0.075, "mean_absolute_difference_as_percent_of_the_mean_size": 8.7, "mean_absolute_difference_in_changes_between_members_as_percent_of_their_mean_size": null}, "rev-vdW-DF2 against r²SCAN+rVV10": {"on_each_member's_sign": {"agree": 2, "disagree": 0}, "on_each_pair's_order": {"agree": 0, "disagree": 0, "too_close_to_tell": 1}, "mean_difference": 0.025, "mean_absolute_difference_as_percent_of_the_mean_size": 2.9, "mean_absolute_difference_in_changes_between_members_as_percent_of_their_mean_size": null}, "RPBE against r²SCAN+rVV10": {"on_each_member's_sign": {"agree": 2, "disagree": 0}, "on_each_pair's_order": {"agree": 0, "disagree": 0, "too_close_to_tell": 1}, "mean_difference": -0.755, "mean_absolute_difference_as_percent_of_the_mean_size": 87.8, "mean_absolute_difference_in_changes_between_members_as_percent_of_their_mean_size": null}}}]}